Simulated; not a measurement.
{"formula": "Y2MnGe4O12", "space_group": "Cmme", "property": "Bader charges", "method": {"name": "r²SCAN+U (U = 1.7 eV on Mn), with Bader's analysis of the density", "program": "our DFT code", "known_error": "In our tests on over 100 crystals, our DFT code's and VASP's mean charges of an element differed by 0.01 e in the median, and by about 0.3 e at most, in perchlorates, where our DFT code's match a calculation with all the electrons."}, "notes": ["A Bader charge is not an oxidation state: in a salt it's usually smaller, and in an alloy it also counts how the atoms share the space.", "Our own script averages the atoms' charges, and gives any maximum of the density on a bond between two like atoms of a non-metal or metalloid to those atoms.", "The remaining notes are on the crystal's structure and ground state.", "In our tests on oxides of divalent Mn or Ni, the gap in r²SCAN with a U was mostly too narrow, by up to 1.8 eV.", "r²SCAN+U can choose the wrong magnetic order, or give one to a crystal that really has none."], "caution": "The crystal's structure or ground state is in some doubt; see the notes after the results.", "structure": {"cell": {"a": 13.959, "b": 14.108, "c": 4.985}, "sites": [["Y", "4a", 0.25, 0, 0], ["Y", "4e", 0.25, 0.25, 0], ["Mn", "4c", 0, 0, 0], ["Ge", "16o", 0.1126, 0.1345, 0.4934], ["O", "8m", 0, 0.1323, 0.6619], ["O", "8n", 0.1242, 0.25, 0.3319], ["O", "16o", 0.1149, 0.0529, 0.2372], ["O", "16o", 0.1966, 0.1328, 0.7493]], "relaxed_in": "r²SCAN+U (U = 1.7 eV on Mn)", "starting_structure": "a calculated one from the Materials Project"}, "values": {"mean_charges_e": {"Y": 2.31, "Mn": 1.58, "Ge": 2.48, "O": -1.34}, "mean_basin_volumes_Å3": {"Y": 12.3, "Mn": 10.9, "Ge": 7.6, "O": 14.9}}, "ground_state": {"method": "r²SCAN+U", "program": "our DFT code", "energy_above_hull_meV_per_atom": 6, "magnetic_order": "antiferromagnetic", "kind_of_order_is_decided_in_this_method": false}, "notes_on_the_results": {"notes": ["The remaining notes are on the crystal's structure and ground state.", "The magnetic order is undecided, since the lowest states are too close to rank with confidence.", "The gap depends on the order: in r²SCAN+U and on the same k-points, another state, with a net moment of 5.0 μB per formula unit, has a gap that is 0.06 eV narrower."]}, "run_times": {"this_property": ["Our DFT code, r²SCAN+U single point with Bader charges (38 atoms, 80 k-points, spin-polarised): 47 s on 16 vCPUs (AMD EPYC)."]}}